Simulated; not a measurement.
{"formula": "SrAgSn", "space_group": "Imm2", "property": "Mössbauer parameters", "of": {"nucleus": "119Sn"}, "method": {"name": "r²SCAN", "program": "dft", "known_error": "In our tests its isomer shifts missed 27 measured ones by 0.12 mm/s on average, and its splittings were typically a quarter off, and too large for tin(II)."}, "notes": ["The parameters are for atoms at rest. Velocities are for the γ ray of 23.87 keV. The splitting has the sign of eQVzz, for the excited level's tabulated quadrupole moment Q of −132 mb (Stone, IAEA, INDC(NDS)-0833, 2021).", "The isomer shift is against CaSnO₃ or SnO₂, from the density at the nucleus by a straight line that is fitted to the measured shifts of 27 sites. How well it ranks similar crystals hasn't been tested.", "Spin–orbit coupling is left out, which can move the gradients at and beside Sn. In our tests it moved some heavy elements' by next to nothing, and Bi's in Bi₂Se₃ by over half."], "values": {"sites": {"Sn": {"isomer_shift_mm_per_s": 1.91, "quadrupole_splitting_mm_per_s": -1.45, "Vzz_1e21_V_per_m2": 17.4, "asymmetry": 0.0, "Vzz_axis": "towards a neighbouring Sn"}}}, "structure": {"cell": {"a": 4.948, "b": 7.751, "c": 8.528}, "sites": [["Sr", "2a", 0, 0, 0], ["Sr", "2b", 0, 0.5, 0.0639], ["Ag", "4d", 0, 0.2208, 0.3673], ["Sn", "4d", 0, 0.299, 0.6993]], "relaxed_in": "r²SCAN", "starting_structure": "a guess, made by putting other elements into another crystal's structure, and relaxing or resizing it with learned potentials"}, "ground_state": {"method": "r²SCAN", "program": "dft", "energy_above_hull_meV_per_atom": 0, "magnetic_order": "none"}, "notes_on_the_results": {"notes": ["By Löwdin's projections, Sn's valence shell holds 1.38 s and 3.18 p electrons, of which the p orbital along the axis of Vzz holds 0.88 electrons, and the two across it 1.15 each on average. These counts move charge from anions to cations, so they compare only between sites with like neighbours, and to about 0.03 electron. In our tests such counts followed large changes of a gradient, but not always those of about 10%. In a few test crystals an s electron was worth about +3.6 mm/s of shift, and a p electron −0.4.", "The remaining notes are on the crystal's structure and ground state.", "An estimate puts this formula's other structure higher. It rests on a stored DFT result in the DFT code's r²SCAN+rVV10, shifted by a fit to the scale of the DFT code's r²SCAN. Only the shift depends on a structure that a learned potential relaxed."]}, "run_times": {"this_property": ["r²SCAN single point with electric field gradients, 2 runs (6 atoms): 15 s (1,215 k-points) and 22 s (2,592 k-points) on 16 vCPUs (AMD EPYC).", "r²SCAN single point (6 atoms, 576 k-points): 40 s on 4 vCPUs (AMD EPYC).", "Together these used 13 vCPU-minutes."]}}